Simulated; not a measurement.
{"material": "amorphous SiO₂/largely crystalline HfO₂ with an oxide layer of Tc, at 10.9×10¹⁴ cations/cm²", "family": "thinner and thicker dipole layers between amorphous silica and largely crystalline hafnia", "design": {"dopant": "Tc", "codopant": null, "share": 50, "cations": 12}, "added_cations_1e14_per_cm2": {"Tc": 10.88}, "method": "Learned potentials made this structure. NEP89 quenched the two films, and PET-MAD relaxed them, and then, with every mass set to 25 u, melted the middle of the stack at 5000 K, held it at 3200 K for 4.5 ps, cooled it to 1400 K in 9 ps and then to 100 K, and relaxed it. r²SCAN at 500 eV (PAW, Γ point, dipole correction) then relaxed it for up to 12 steps, towards 0.12 eV/Å. Atoms tagged 0 stayed where the potentials put them, and those tagged 2 moved as one body. The undoped stacks' and crystalline oxides' values were calculated beforehand in the DFT code, with the same PAW files. A threshold shift is the vacuum step of a blank, which is the same stack with a layer of HfO₂, less this stack's. In trials with Tc alone, at eight cations a cell, no chain of bonds joined the silica to the hafnia in 8 of 11 cells. The shift of such a cell is that of two separate faces with the oxide between them, and not of a bonded gate stack. The blank's layer has as many cations as this one. What HSE06 adds to the blank is taken from a blank with eight. No cell was tested for whether bonds still join the silica to the hafnia.", "check_against_measurements": "At this dose the method failed its check. With La, Al and Y, mean shifts from the blank were 0.37 V off, where predicting no shift gives 0.29, though the three came out in the measured order. From the stack with no layer, which wasn't the check's zero, they were 0.20 V off. The measured values were interpolated or scaled from other doses, and the other elements and quantities are unchecked at this one. No measured shift was compared for Tc.", "limits": "There is no silicon channel, gate metal or fixed charge, and the layer was put at the interface by hand. The potentials have no explicit long-range electrostatics. PET-MAD's energies favour large dipoles more than r²SCAN's do, so it probably exaggerates differences between layers. The slab's free faces can set its gap. The melt's height is fixed by an assumed volume for each oxide, which the added thickness mostly repeats.", "note": "This is one small glass. Its step scatters from glass to glass by 0.6 to 1.2 V, depending on the layer, so only the mean of many is a prediction. A state's shares are as the DFT code divides it among the atoms, and another division would give other shares.", "zero_of_the_shifts": "The blank only adds HfO₂ to HfO₂, which should shift nothing, yet its vacuum step lies 0.41 ± 0.05 V from that of the stack with no layer, for an unknown cause. So the zero of these shifts is unsure by about that much, and those from the blank were mostly more negative than the measured ones.", "r2SCAN": {"vacuum_step_hafnia_less_silica_eV": -0.003, "slab_gap_eV": 1.156, "highest_filled_state_shares": {"O": 0.96, "Si": 0.0, "Hf": 0.04, "Tc": 0.0}, "lowest_empty_state_shares": {"O": 0.5, "Si": 0.0, "Hf": 0.0, "Tc": 0.5}, "threshold_shift_V": -1.753, "largest_force_left_eV_per_angstrom": 1.211, "dopants": {"Tc": {"effective_coordination_number": 3.76, "oxygen_bond_angstrom": 1.71, "share_of_its_oxygens_on_Si": 0.04, "share_of_its_oxygens_on_Hf": 0.18}}, "Si_O_Si_bridges": 47, "oxygens_on_one_Si": 2, "O_O_bonds": 0}, "structure_from_the_learned_potentials": {"cell_angstrom": [10.5, 10.5, 35.0], "elements": "O Si O Si O O O O O O Si O Si O O O O Si O Si O O O Si O O Si O O O O Si Si Si O O Si O Si O O O O O O O Si Si Si O Si O Si Si O Si O O O O Si O Si Si O O O O O O Si O O Hf O O Hf Hf Hf Hf O Hf O O Hf O Hf Hf Hf Hf O Hf O O O Hf O O Hf Hf O O O O O O O O O O O Hf Hf O O O O O Hf O Hf Hf O Hf Hf O O O Hf O O O O O O O Hf O O O O O O O Tc O Tc O O O O O O O Tc O O O Tc O O O O O Tc O O Tc O O O O O Tc O O O O O O O Tc O O O O O Tc Tc O Tc Tc O O O O O O", "tags": "011100111010010010100100011001100000111000110001110100000111101111111011211212222112122221111221122112222122121211212221211211122221121111121211111111111111111111111111111111111111111111111111111111", "positions_angstrom": [[3.092, 1.121, 7.484], [9.487, 8.401, 11.063], [5.324, 5.913, 9.729], [5.867, 9.125, 10.711], [2.183, 6.984, 5.693], [3.866, 6.94, 7.733], [1.671, 2.258, 9.449], [10.08, 8.304, 9.561], [3.179, 1.111, 11.246], [9.058, 6.115, 8.402], [2.973, 10.086, 10.71], [5.565, 9.463, 7.325], [1.804, 0.98, 8.449], [0.252, 5.897, 10.395], [3.583, 2.873, 5.67], [0.832, 9.074, 6.331], [0.618, 1.535, 11.8], [8.568, 6.41, 6.892], [1.994, 10.171, 9.412], [7.041, 9.083, 7.887], [3.903, 4.361, 7.967], [0.007, 7.806, 12.192], [1.005, 6.893, 8.004], [4.42, 4.039, 6.453], [9.868, 6.897, 6.002], [5.719, 7.768, 11.574], [6.863, 1.456, 11.722], [9.535, 0.22, 5.323], [8.294, 2.97, 7.952], [6.785, 5.375, 11.956], [4.372, 9.476, 10.216], [8.001, 0.454, 5.856], [0.483, 0.132, 6.058], [3.167, 1.306, 5.879], [6.786, 10.088, 5.118], [8.024, 4.979, 6.269], [2.821, 5.124, 11.542], [8.365, 7.162, 11.024], [8.285, 5.541, 11.404], [7.524, 7.674, 7.133], [7.779, 2.079, 5.677], [0.487, 0.898, 7.505], [6.9, 8.913, 9.471], [9.482, 5.363, 12.531], [7.997, 10.326, 7.385], [5.934, 3.531, 6.659], [3.774, 6.914, 6.089], [8.214, 2.908, 9.59], [1.951, 2.16, 11.048], [2.265, 9.284, 11.934], [7.532, 3.424, 6.601], [4.261, 5.533, 12.131], [3.947, 5.738, 8.84], [5.308, 9.598, 5.728], [4.627, 8.132, 5.377], [0.841, 7.464, 6.48], [4.285, 0.281, 5.311], [6.839, 2.297, 10.314], [6.51, 10.384, 11.495], [9.34, 9.972, 11.328], [9.609, 1.077, 11.388], [4.343, 5.45, 5.625], [10.356, 6.773, 9.1], [5.518, 6.177, 11.343], [8.451, 4.361, 10.29], [1.733, 5.829, 12.52], [2.451, 3.561, 11.619], [2.805, 5.65, 9.991], [9.356, 1.812, 9.958], [1.712, 0.873, 5.246], [0.281, 6.223, 12.008], [5.815, 1.872, 12.916], [3.74, 3.067, 27.875], [6.49, 8.158, 24.478], [2.663, 6.524, 24.31], [8.941, 8.314, 29.83], [1.472, 8.202, 24.475], [10.238, 3.062, 29.458], [2.326, 8.315, 28.357], [4.99, 3.063, 29.46], [6.461, 10.063, 28.068], [6.541, 1.419, 24.517], [5.103, 8.259, 25.997], [8.99, 6.562, 27.872], [9.241, 10.061, 25.775], [8.94, 1.316, 29.83], [10.238, 6.562, 29.458], [10.239, 10.062, 29.459], [7.575, 1.313, 28.354], [6.614, 4.794, 24.498], [2.596, 8.275, 26.22], [9.283, 3.062, 25.726], [5.159, 4.799, 26.027], [8.99, 10.062, 27.873], [3.692, 8.316, 29.833], [1.333, 4.832, 24.527], [0.125, 10.032, 23.775], [3.691, 4.82, 29.834], [2.325, 4.816, 28.358], [4.014, 6.506, 25.778], [7.89, 6.583, 24.265], [0.882, 4.813, 29.88], [3.691, 1.316, 29.833], [8.941, 4.815, 29.831], [1.213, 6.565, 28.069], [0.179, 6.561, 24.192], [8.991, 3.063, 27.872], [6.134, 8.312, 29.878], [7.844, 1.23, 26.183], [6.463, 3.062, 28.069], [2.605, 1.354, 26.223], [4.989, 10.062, 29.459], [1.471, 1.405, 24.487], [8.157, 10.226, 23.982], [6.134, 1.313, 29.881], [7.833, 8.414, 26.131], [1.212, 3.063, 28.071], [1.212, 10.065, 28.07], [7.576, 4.813, 28.355], [5.416, 3.076, 24.229], [2.325, 1.314, 28.358], [9.27, 6.576, 25.7], [10.406, 8.405, 25.853], [7.575, 8.314, 28.355], [4.028, 10.055, 25.776], [2.692, 3.086, 24.291], [1.83, 8.119, 22.341], [3.74, 10.064, 27.874], [4.989, 6.562, 29.458], [6.461, 6.563, 28.068], [3.741, 6.566, 27.874], [2.588, 4.802, 26.227], [8.561, 9.115, 21.551], [0.883, 8.313, 29.882], [0.377, 10.132, 21.131], [10.412, 1.2, 25.861], [4.032, 3.086, 25.776], [7.909, 3.04, 24.291], [10.364, 4.835, 25.994], [0.883, 1.312, 29.882], [0.044, 6.817, 14.951], [6.134, 4.812, 29.88], [5.118, 1.334, 26.018], [8.666, 4.579, 15.186], [8.895, 3.427, 16.574], [3.928, 10.184, 21.84], [5.602, 10.072, 21.714], [7.896, 3.772, 17.859], [0.092, 9.946, 13.917], [5.508, 5.72, 15.191], [2.816, 6.173, 17.653], [8.62, 6.744, 16.909], [4.802, 0.981, 15.591], [6.356, 1.017, 22.381], [5.116, 4.245, 15.896], [4.941, 7.542, 18.463], [7.924, 7.358, 14.294], [2.426, 0.749, 14.113], [9.405, 0.128, 17.217], [6.448, 3.18, 15.68], [3.52, 5.946, 20.215], [1.667, 3.161, 19.986], [5.962, 10.07, 20.083], [0.199, 7.504, 20.15], [1.754, 9.766, 13.695], [2.295, 8.6, 14.764], [4.657, 9.711, 13.529], [1.262, 8.638, 20.779], [8.676, 4.617, 20.422], [8.353, 9.376, 16.862], [5.541, 10.054, 24.355], [8.383, 1.611, 12.329], [6.119, 5.481, 19.646], [9.324, 10.31, 22.44], [0.484, 10.156, 16.886], [9.046, 1.361, 21.916], [7.862, 4.818, 26.19], [10.446, 3.736, 17.092], [0.2, 3.07, 24.264], [8.893, 1.649, 16.215], [5.39, 6.5, 24.217], [2.191, 3.174, 21.582], [1.519, 4.599, 22.361], [9.279, 0.536, 18.843], [2.498, 8.891, 19.673], [6.624, 2.824, 20.308], [6.686, 4.76, 22.368], [5.552, 0.486, 14.183], [8.936, 6.452, 15.285], [6.197, 8.538, 22.375], [7.025, 4.415, 20.681], [4.16, 6.074, 18.659], [3.75, 3.631, 15.142], [1.637, 1.674, 22.336], [3.872, 3.225, 21.549], [4.833, 4.498, 17.658], [2.571, 10.065, 24.366], [7.074, 10.406, 14.584]]}, "structure_after_r2SCAN": {"cell_angstrom": [10.5, 10.5, 35.0], "elements": "O Si O Si O O O O O O Si O Si O O O O Si O Si O O O Si O O Si O O O O Si Si Si O O Si O Si O O O O O O O Si Si Si O Si O Si Si O Si O O O O Si O Si Si O O O O O O Si O O Hf O O Hf Hf Hf Hf O Hf O O Hf O Hf Hf Hf Hf O Hf O O O Hf O O Hf Hf O O O O O O O O O O O Hf Hf O O O O O Hf O Hf Hf O Hf Hf O O O Hf O O O O O O O Hf O O O O O O O Tc O Tc O O O O O O O Tc O O O Tc O O O O O Tc O O Tc O O O O O Tc O O O O O O O Tc O O O O O Tc Tc O Tc Tc O O O O O O", "tags": "011100111010010010100100011001100000111000110001110100000111101111111011211212222112122221111221122112222122121211212221211211122221121111121211111111111111111111111111111111111111111111111111111111", "positions_angstrom": [[3.092, 1.121, 7.484], [9.485, 8.408, 11.044], [5.321, 5.933, 9.719], [5.868, 9.152, 10.716], [2.183, 6.984, 5.693], [3.866, 6.94, 7.733], [1.681, 2.27, 9.434], [10.077, 8.301, 9.543], [3.196, 1.142, 11.236], [9.058, 6.115, 8.402], [2.986, 10.113, 10.723], [5.565, 9.463, 7.325], [1.804, 0.98, 8.449], [0.235, 5.892, 10.402], [3.583, 2.873, 5.67], [0.832, 9.074, 6.331], [0.637, 1.531, 11.782], [8.568, 6.41, 6.892], [1.992, 10.187, 9.432], [7.041, 9.083, 7.887], [3.903, 4.361, 7.967], [0.022, 7.815, 12.153], [1.005, 6.893, 8.004], [4.42, 4.039, 6.453], [9.868, 6.897, 6.002], [5.713, 7.794, 11.576], [6.884, 1.469, 11.718], [9.535, 0.22, 5.323], [8.294, 2.97, 7.952], [6.772, 5.397, 11.93], [4.375, 9.498, 10.217], [8.001, 0.454, 5.856], [0.483, 0.132, 6.058], [3.167, 1.306, 5.879], [6.786, 10.088, 5.118], [8.024, 4.979, 6.269], [2.814, 5.144, 11.534], [8.354, 7.18, 11.0], [8.266, 5.562, 11.372], [7.524, 7.674, 7.133], [7.779, 2.079, 5.677], [0.487, 0.898, 7.505], [6.9, 8.941, 9.474], [9.437, 5.382, 12.524], [7.997, 10.326, 7.385], [5.934, 3.531, 6.659], [3.774, 6.914, 6.089], [8.225, 2.914, 9.586], [1.96, 2.179, 11.032], [2.31, 9.324, 11.976], [7.532, 3.424, 6.601], [4.248, 5.573, 12.114], [3.947, 5.738, 8.84], [5.308, 9.598, 5.728], [4.627, 8.132, 5.377], [0.841, 7.464, 6.48], [4.285, 0.281, 5.311], [6.856, 2.286, 10.298], [6.485, 10.405, 11.529], [9.345, 9.984, 11.291], [9.627, 1.082, 11.365], [4.343, 5.45, 5.625], [10.359, 6.764, 9.101], [5.508, 6.205, 11.333], [8.439, 4.37, 10.276], [1.723, 5.831, 12.508], [2.453, 3.579, 11.606], [2.798, 5.66, 9.979], [9.381, 1.832, 9.944], [1.712, 0.873, 5.246], [0.265, 6.224, 12.025], [5.872, 1.976, 12.905], [3.563, 3.139, 28.192], [6.296, 8.203, 24.8], [2.493, 6.595, 24.574], [8.764, 8.386, 30.147], [1.322, 8.27, 24.732], [10.06, 3.134, 29.775], [2.149, 8.387, 28.674], [4.812, 3.135, 29.776], [6.284, 10.135, 28.384], [6.357, 1.504, 24.841], [4.923, 8.321, 26.303], [8.813, 6.634, 28.189], [9.04, 10.144, 26.151], [8.763, 1.388, 30.146], [10.06, 6.634, 29.774], [10.062, 10.134, 29.776], [7.397, 1.385, 28.671], [6.424, 4.862, 24.893], [2.412, 8.33, 26.51], [9.116, 3.129, 26.033], [4.991, 4.877, 26.383], [8.812, 10.134, 28.189], [3.514, 8.388, 30.15], [1.154, 4.902, 24.83], [0.034, 10.121, 23.873], [3.514, 4.891, 30.151], [2.148, 4.888, 28.675], [3.812, 6.58, 26.089], [7.706, 6.624, 24.581], [0.704, 4.885, 30.197], [3.514, 1.388, 30.149], [8.764, 4.886, 30.148], [1.035, 6.637, 28.386], [0.004, 6.629, 24.497], [8.814, 3.135, 28.188], [5.957, 8.384, 30.195], [7.666, 1.313, 26.5], [6.286, 3.134, 28.386], [2.43, 1.443, 26.527], [4.812, 10.134, 29.776], [1.333, 1.499, 24.775], [8.042, 10.365, 24.276], [5.956, 1.384, 30.198], [7.657, 8.483, 26.43], [1.035, 3.135, 28.388], [1.035, 10.137, 28.387], [7.398, 4.885, 28.671], [5.235, 3.164, 24.554], [2.147, 1.386, 28.675], [9.104, 6.658, 26.002], [10.23, 8.532, 26.068], [7.397, 8.385, 28.672], [3.855, 10.128, 26.095], [2.526, 3.175, 24.596], [1.621, 8.308, 22.576], [3.563, 10.136, 28.191], [4.811, 6.634, 29.775], [6.284, 6.634, 28.384], [3.564, 6.638, 28.191], [2.413, 4.887, 26.526], [8.358, 9.345, 21.801], [0.706, 8.385, 30.199], [0.147, 10.247, 21.269], [10.245, 1.23, 26.1], [3.845, 3.157, 26.102], [7.734, 3.126, 24.604], [10.189, 4.908, 26.293], [0.706, 1.384, 30.199], [0.073, 6.552, 14.691], [5.956, 4.884, 30.197], [4.943, 1.408, 26.33], [9.158, 4.508, 15.366], [9.292, 3.404, 16.72], [3.778, 10.266, 22.271], [5.436, 10.145, 22.074], [8.662, 4.182, 18.063], [0.094, 9.927, 13.865], [6.989, 5.785, 15.002], [2.929, 5.642, 18.262], [8.818, 7.196, 16.611], [4.703, 1.441, 15.561], [6.218, 1.106, 22.685], [5.936, 4.616, 15.817], [4.658, 7.743, 18.51], [8.284, 7.784, 14.012], [2.346, 0.84, 14.134], [8.696, 0.15, 17.844], [6.93, 3.208, 15.999], [3.304, 6.846, 20.672], [1.044, 3.218, 20.271], [5.712, 10.12, 20.426], [0.339, 7.668, 20.166], [1.764, 9.82, 13.722], [2.293, 8.683, 14.828], [4.636, 9.942, 13.682], [1.198, 8.861, 20.973], [8.297, 5.194, 20.731], [7.371, 9.689, 17.53], [5.391, 10.125, 24.67], [8.406, 1.61, 12.307], [5.536, 5.34, 19.963], [9.158, 10.482, 22.742], [-0.402, 9.781, 17.692], [8.966, 1.552, 22.242], [7.698, 4.884, 26.515], [10.939, 3.276, 17.008], [0.025, 3.142, 24.566], [8.799, 1.606, 16.645], [5.204, 6.544, 24.53], [1.852, 3.27, 21.741], [1.282, 4.658, 22.634], [8.592, 0.756, 19.397], [2.465, 9.38, 20.002], [6.85, 2.94, 20.599], [6.438, 4.764, 22.655], [5.526, 0.743, 14.288], [8.904, 6.604, 15.051], [6.058, 8.595, 22.7], [6.802, 4.556, 20.99], [4.093, 6.35, 19.259], [4.617, 4.284, 14.855], [1.516, 1.774, 22.603], [3.504, 3.432, 21.414], [5.445, 5.191, 17.337], [2.403, 10.148, 24.685], [7.006, 10.671, 14.825]]}, "run_times": ["melt and quench of 2 cells with the learned potential PET-MAD, 64 runs (198 atoms): 2,517 to 8,341 s each on 4 vCPUs (AMD EPYC, Intel Xeon).", "r²SCAN relaxation, 91 runs (198 atoms): 390 to 1,770 s each on 16 vCPUs (AMD EPYC, Intel Xeon).", "HSE06 single point (198 atoms): 1,706 s on 16 vCPUs (AMD EPYC).", "r²SCAN relaxation, 2 runs (198 atoms): 1,779 to 1,845 s each on 16 vCPUs (AMD EPYC, Intel Xeon)."]}